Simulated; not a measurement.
{"formula": "CsRbTcI6", "space_group": "P312", "property": "effective masses", "method": {"name": "r²SCAN+rVV10 without spin–orbit coupling or phonons, as the bare bands' conductivity masses, averaged over each edge's carriers at 300 K", "program": "The DFT code and BoltzTraP2 26.3.1"}, "notes": ["A carrier's mass is the harmonic mean over directions.", "The distance to the next band is the least at one k-point, among the states within 0.1 eV of the edge.", "The masses are averaged over magnetic domains.", "Spin–orbit coupling on its heavy atoms can change the masses markedly.", "The moments are held in their order, which a real crystal may have lost at 300 K. Another order, even of nearly the same energy, can halve or double a heavy mass.", "Values are capped at 50 mₑ. A heavier mass is only rough, and the interpolation's noise can make it far too light.", "The remaining notes are on the crystal's structure and ground state.", "Without a U, the gap in r²SCAN+rVV10 of a compound with moments on an open d shell can be several times too narrow.", "With spin–orbit coupling a gap in r²SCAN+rVV10 is usually too narrow, so it needn't be nearer the real one than the gap without.", "r²SCAN+rVV10 can choose the wrong magnetic order, or give one to a crystal that really has none."], "caution": "Some of these results are doubtful; see the notes after them.", "structure": {"cell": {"a": 8.601, "c": 7.074}, "sites": [["Cs", "1a", 0, 0, 0], ["Rb", "1d", "1/3", "2/3", 0.5], ["Tc", "1f", "2/3", "1/3", 0.5], ["I", "6l", 0.4099, 0.0727, 0.7271]], "relaxed_in": "r²SCAN+rVV10", "starting_structure": "a calculated one from the Alexandria database"}, "values": {"electron_mass_mₑ": 16, "electron_masses_by_direction_mₑ": {"in the ab plane": 15, "along c": 18}, "electron_density_of_states_mass_mₑ": 11, "effective_density_of_conduction_states_at_300_K_per_cm3": 8.7e+20, "distance_to_the_next_conduction_band_of_its_spin_eV": 0.0, "hole_mass_mₑ": 29, "hole_masses_by_direction_mₑ": {"in the ab plane": "over 50", "along c": 13}, "hole_density_of_states_mass_mₑ": 17, "effective_density_of_valence_states_at_300_K_per_cm3": 1.8e+21, "distance_to_the_next_valence_band_of_its_spin_eV": 0.0}, "ground_state": {"method": "r²SCAN+rVV10", "program": "dft", "energy_above_hull_meV_per_atom": 140, "magnetic_order": "antiferromagnetic"}, "notes_on_the_results": {"notes": ["Holes: 72 mₑ in the ab plane and 13.2 along c, with a harmonic mean of 29.0. Their density-of-states mass, with all bands and valleys, is 17.0 mₑ. At the edge's own wavevector, the next band of its spin lies 0.04 eV lower. Among the states within 0.1 eV of the edge, that vertical distance falls to zero.", "HSE06 puts a band edge in another valley, so the masses may differ from these.", "The magnetic cell is twice as large as the crystal's primitive cell. That folds the bands, so the next band can be the same one, brought from another wavevector.", "A check of the slopes at some points suggests that the interpolation makes the holes about 9% too heavy.", "The remaining notes are on the crystal's structure and ground state.", "The ground state's band edges weren't searched for again with spin–orbit coupling, so its gap with that may be too wide."], "on_the_method": {"known_error": "We have no test on magnets or on bands as narrow as its electrons' and holes', whose masses depend strongly on the functional, and whose real carriers often hop as small polarons."}}, "run_times": {"this_property": ["r²SCAN+rVV10 single point with band energies, 6 runs (18 atoms, 48 k-points, spin-polarised): from 39 s (bands at 1 k-point) to 13 min (bands at 138 k-points) on 16 vCPUs (Intel Xeon), summing to 33 min.", "BoltzTraP2, band interpolation and Boltzmann transport (18 atoms, 32 bands, 178 irreducible k-points): 5 s on 4 vCPUs (Intel Xeon).", "Together these used 8.9 vCPU-hours."]}}